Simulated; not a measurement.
{"formula": "InP", "space_group": "F-43m", "property": "relaxed structure and ground state", "method": {"name": "HSEsol", "program": "dft", "in_general": "The crystal is relaxed with density functional theory in a plane-wave PAW code, using HSEsol, a hybrid of PBEsol with a quarter of exact exchange at short range, with spin. DFT starts from a learned potential's guess (PET-MAD or PET-OMat) where that lies near the starting structure, and from the starting structure too where the guess goes far. A few collinear magnetic orders are tried wherever a moment survives, and the relaxation keeps the starting symmetry unless such an order lowers it. All this is at 0 K, for perfectly ordered crystals, without zero-point energy, spin–orbit coupling, a Hubbard U or long-range dispersion forces. Here r²SCAN relaxes each crystal first and searches its magnetic orders. HSEsol then relaxes it again on a coarser k-mesh, and its energy is corrected to the usual mesh by the change that r²SCAN shows between the two. In HSE06, where we tested it, that leaves an error of about 2 meV per atom in an insulator, and up to 20 in a metal. Where both functionals give a crystal no moments and a gap of over 0.15 eV, and r²SCAN shows that the coarser mesh displaces its structure, that is corrected in the same way.", "caveats": ["HSEsol keeps HSE06's screening length, which HSE06's authors chose partly by its agreement with 13 solids' measured band gaps, and this crystal may have been among them."]}, "values": {"volume_Å3_per_atom": 25.05, "density_g_per_cm3": 4.83, "formation_energy_eV_per_atom": -0.319, "band_gap_eV": 1.41, "least_direct_gap_eV": 1.41, "magnetic_order": "none"}, "structure": {"cell": {"a": 5.852}, "sites": [["In", "4a", 0, 0, 0], ["P", "4c", 0.25, 0.25, 0.25]], "relaxed_in": "HSEsol", "starting_structure": "a measured one from the Crystallography Open Database", "before_relaxation": {"space_group": "F-43m", "cell": {"a": 5.869}, "sites": [["In", "4a", 0, 0, 0], ["P", "4c", 0.25, 0.25, 0.25]]}}, "measured": ["Measured at an unlisted temperature: a = 5.869 Å (Wyckoff, Crystal Structures, volume 1, 1963; COD 9008852). The relaxed volume is 0.9% smaller."], "notes_on_the_results": {"notes": ["Relaxed InP: space group F-43m, 2 atoms in the primitive cell, 25.05 Å³ per atom, 4.83 g/cm³", "Neighbours: In has 4 P at 2.53 Å [InP₄ tetrahedron]. P has 4 In at 2.53 Å.", "Formation energy: −0.319 eV per atom, from tetragonal In (space group I4/mmm) and black P (space group Cmce; measured enthalpies start from red P or else from white P, which lies higher).", "Magnetism: no moments.", "r²SCAN had relaxed the crystal to 25.76 Å³ per atom.", "Band gap (HSEsol): 1.41 eV, direct, at Γ. On this structure r²SCAN's gap is 1.19 eV, and direct."]}, "run_times": {"this_calculation": ["r²SCAN single point, 4 runs (2 atoms): from 1 s (5×5×5 k-mesh) to 2 s (1,024 k-points) on 4 vCPUs (Intel Xeon), summing to 7 s.", "r²SCAN relaxation (2 atoms, 6×6×6 k-mesh, 4 steps): 3 s on 4 vCPUs (Intel Xeon).", "HSEsol relaxation (2 atoms, 5×5×5 k-mesh, 4 steps): 16 s on 16 vCPUs (Intel Xeon).", "r²SCAN single point with band energies, 2 runs (2 atoms, 6×6×6 k-mesh): 1 s (bands at 8 k-points) and 2 s (bands at 45 k-points) on 4 vCPUs (Intel Xeon).", "HSEsol single point with band energies (2 atoms, 7×7×7 k-mesh, bands at 2 k-points): 8 s on 16 vCPUs (Intel Xeon).", "Together these used 7.3 vCPU-minutes."]}}